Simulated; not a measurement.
{"series": "Rh(hfac)(CO)* (hfac is hexafluoroacetylacetonate, C5HO2F6), on the clean faces of conductors", "what_changes": "the face", "about": "These values are gathered from the members' own records, and the series may have further members that aren't given here. A pair of members is compared in the methods that have both. The methods disagree on it if two put it in opposite orders, each by more than any stated margin, and it's otherwise too close to tell if one is within that margin. Signs are counted likewise. A percentage is null where the mean size is within the margin. Agreement between methods doesn't show that they're right.", "quantities": [{"quantity": "the energy of Rh(solid) + 6 CH4(g) + 3 H2O(g) + 6 HF(g) → Rh(hfac)(CO)* + 17.5 H2(g), in eV", "methods_and_checks": ["Plane-wave PAW DFT. rev-vdW-DF2 made the structures and vibrations, from starts that learned potentials proposed, and r²SCAN+rVV10, optB88-vdW and RPBE are single points on those structures. optB88-vdW is close kin to rev-vdW-DF2, so their agreement shows little, and RPBE has no dispersion, so it binds large fragments too weakly. A star marks what is adsorbed. Each fragment is alone in its cell on a clean face, where a film that grows is crowded and rough. Energies are electronic, with no zero-point energy unless they say so. Against 9 binding energies of H, O and small molecules on Ru, Rh and Ir, derived from measurements, the mean absolute error was 0.33 eV (29% of the mean size) in rev-vdW-DF2, 0.49 (43%) in r²SCAN+rVV10, 0.33 (29%) in optB88-vdW and 0.29 (25%) in RPBE. In rev-vdW-DF2, all of them were too strong. RPBE's error is mostly that of NH₃ and two alkanes, which it binds too weakly or not at all. In rev-vdW-DF2, 7 differences between them of over 0.2 eV (0.61 on average) were 25% off, and 100% had the right sign. So rev-vdW-DF2 missed our pass mark (0.2 eV and 25%, with differences under 50% off and 85% right in sign). Trends between faces are barely tested. No measured case had a halogen, a precursor or a large ligand, or was on Mo or a compound. In all 26 whole reactions that were checked against tabulated enthalpies (of metal halides, carbonyls and RuO₄), all four methods put the way from the gaseous precursor to the film too far uphill, by a mean 1.6 to 1.9 eV a molecule (47% to 57% of the mean size). Their spread doesn't show this error, and how it's shared among the steps is unknown."], "members": [{"member": "Rh(100)", "rev-vdW-DF2": 9.12, "r²SCAN+rVV10": 9.42, "optB88-vdW": 8.69, "RPBE": 12.91}, {"member": "Rh(111)", "rev-vdW-DF2": 10.15, "r²SCAN+rVV10": 10.59, "optB88-vdW": 9.62, "RPBE": 13.85}, {"member": "Rh(211)", "rev-vdW-DF2": 9.13, "r²SCAN+rVV10": 9.58, "optB88-vdW": 8.66, "RPBE": 12.59}], "agreement": {"margin": 0.05, "all methods but RPBE": {"on_each_member's_sign": {"agree": 3, "disagree": 0}, "on_each_pair's_order": {"agree": 2, "disagree": 0, "too_close_to_tell": 1}}, "all methods": {"on_each_member's_sign": {"agree": 3, "disagree": 0}, "on_each_pair's_order": {"agree": 2, "disagree": 1}}, "r²SCAN+rVV10 against rev-vdW-DF2": {"on_each_member's_sign": {"agree": 3, "disagree": 0}, "on_each_pair's_order": {"agree": 2, "disagree": 0, "too_close_to_tell": 1}, "mean_difference": 0.397, "mean_absolute_difference_as_percent_of_the_mean_size": 4.2, "mean_absolute_difference_in_changes_between_members_as_percent_of_their_mean_size": 14.6}, "optB88-vdW against rev-vdW-DF2": {"on_each_member's_sign": {"agree": 3, "disagree": 0}, "on_each_pair's_order": {"agree": 2, "disagree": 0, "too_close_to_tell": 1}, "mean_difference": -0.477, "mean_absolute_difference_as_percent_of_the_mean_size": 5.0, "mean_absolute_difference_in_changes_between_members_as_percent_of_their_mean_size": 9.7}, "RPBE against rev-vdW-DF2": {"on_each_member's_sign": {"agree": 3, "disagree": 0}, "on_each_pair's_order": {"agree": 2, "disagree": 0, "too_close_to_tell": 1}, "mean_difference": 3.65, "mean_absolute_difference_as_percent_of_the_mean_size": 38.6, "mean_absolute_difference_in_changes_between_members_as_percent_of_their_mean_size": 32.0}}}]}